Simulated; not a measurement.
{"formula": "Mg5MnO6", "space_group": "C2/m", "property": "magnetic ordering temperature, exchange couplings and magnons", "method": {"name": "r²SCAN+U (U = 1.7 eV on Mn) fit to collinear orders' energies, with a classical Monte Carlo", "program": "The DFT code and UppASD 6.0.2", "known_error": "On oxides and fluorides with a U it was mostly too low, and came within a quarter of the measured ordering temperature for 7 of 9 in our first test but only 1 of 11 in a second, where it gave 0.1 to 2 times the measured one, and it was far too high for a ferromagnetic iodide."}, "notes": ["The couplings are from the energies of collinear orders, with the relaxed crystal held. 10 runs were made, in cells of up to 24 atoms. The k-meshes have 45 to 48 points.", "They are fitted to E = −Σ J e·e over pairs of unit vectors, so a positive J favours parallel spins. There are 5 couplings, out to 6.7 Å, which take in those of longer bonds. They have as many terms as there are energies, so nothing tests the fit.", "The magnons are from linear spin-wave theory without anisotropy.", "The Curie–Weiss temperature is much rougher than an ordering temperature, and can have the wrong sign where couplings compete.", "A coupling's neighbours are the number of such pairs that an atom of its first site has, on average.", "With the same couplings, quantum spins S would have mean-field and Curie–Weiss temperatures (S + 1)/S times as large as these classical ones.", "With a U the couplings and magnons may still be too strong. Classical spins order too low, which can hide that in the temperature.", "The remaining notes are on the crystal's structure and ground state.", "In our tests on oxides of divalent Mn or Ni, the gap in r²SCAN with a U was mostly too narrow, by up to 1.8 eV.", "r²SCAN+U can choose the wrong magnetic order, or give one to a crystal that really has none."], "values": {"neel_temperature_K": 3.3, "mean_field_temperature_K": 4.8, "curie_weiss_temperature_K": -2.8, "model_keeps_the_order": true, "magnon_bandwidth_meV": 0.55, "fastest_magnon_speed_km_per_s": 0.34, "slowest_magnon_speed_km_per_s": 0.09, "mean_spins_with_what_they_induce_μB": {"Mn": 5.0}, "chief_couplings": [{"pair": "Mn–Mn", "distance_Å": 5.21, "neighbours": 8, "spins": "25% opposed", "J_meV": 0.04}, {"pair": "Mn–Mn", "distance_Å": 6.01, "neighbours": 2, "spins": "opposed", "J_meV": -0.34}, {"pair": "Mn–Mn", "distance_Å": 6.72, "neighbours": 4, "spins": "opposed", "J_meV": -0.1}]}, "structure": {"cell": {"a": 5.209, "b": 9.019, "c": 5.207, "beta": 109.53}, "sites": [["Mg", "2a", 0, 0, 0], ["Mg", "4g", 0, 0.3334, 0], ["Mg", "4h", 0, 0.167, 0.5], ["Mn", "2d", 0, 0.5, 0.5], ["O", "4i", 0.2433, 0, 0.7576], ["O", "8j", 0.244, 0.1712, 0.2464]], "relaxed_in": "r²SCAN+U (U = 1.7 eV on Mn)", "starting_structure": "a calculated one from the Alexandria database"}, "ground_state": {"method": "r²SCAN+U", "program": "dft", "energy_above_hull_meV_per_atom": 16, "magnetic_order": "antiferromagnetic"}, "notes_on_the_results": {"notes": ["All of one atom's couplings add up to: Mn +1.24 meV. In such a sum each counts as positive where it favours this order. In the model, parallel spins lie 0.98 meV per spin above this order, with the structure held.", "In the model this order is stable against every small turn, so no spiral, canting or other order lies lower."]}, "run_times": {"this_property": ["r²SCAN+U single point, 2 runs (24 atoms, 45 k-points, spin-polarised): 19 to 22 s each on 4 vCPUs (AMD EPYC).", "r²SCAN+U single point, 8 runs (24 atoms, 48 k-points, spin-polarised): 7 to 16 s each on 16 vCPUs (AMD EPYC), summing to 91 s.", "UppASD, classical Heisenberg Monte Carlo temperature scan with the model's ground state and spin waves (2 spins and 14 couplings per cell, supercells of some thousands of spins): 14 s on 16 vCPUs (Intel Xeon).", "Together these used 31 vCPU-minutes."]}}